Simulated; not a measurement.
{"property": "binding of a point defect to a dislocation", "host": "GaAs", "host_structure": "zinc-blende", "dislocation": "30° Shockley partial", "burgers_vector": "1/6⟨112⟩, 2.31 Å long", "line": "⟨110⟩", "glide_plane": "{111}", "core": "As core", "form": "glide set, with its core atoms paired along the line", "defect": "interstitial H", "series": ["Interstitials at the 30° Shockley partial (As core) in GaAs, by defect", "Interstitial H at the dislocations of GaAs, by dislocation"], "definition": "The defect's energy in the perfect crystal less that at its best place found at the core, each over the same cell without it, so that a positive value means attraction. The defect is defined by the atoms added and removed, and may take any shape. The main value has the Fermi level at the middle of each method's own gap, and on each side the charge that HSE06 makes stable there, among those found. The cores' own bands keep their filling.", "cell": "A periodic cell of 576 atoms, 16.0 Å long along the line, has two straight dislocations of opposite sign, joined by a ribbon of intrinsic stacking fault. Each lies 19 Å from the nearest other, and the cell was strained to cancel its mean stress, except along the line. The two cores are chemically unlike, and can carry opposite charges, which shifts each one's electrostatic potential. One dislocation takes the defect.", "method": "Plane-wave PAW DFT in our DFT code, at 0 K, with no vibrations or spin–orbit coupling. Every run has a cutoff of 330 eV (the middle of its fade, and below the program's default for many elements), with our DFT code's larger frozen core for As, and Gaussian smearing of 0.01 eV. r²SCAN relaxed the structures, at its own lattice. The values in HSE06 and a dielectric-dependent r²SCAN hybrid (8.6% exact exchange, which is 1/ε∞ in r²SCAN) are single points on those. Each supercell's energy follows our DFT code's search for lower electronic states, magnetic ones included. The reference is a perfect supercell of 576 atoms with the same length along the line. Forces are under 0.02 eV/Å, at the k-point (¼, ¼, ¼). Charged cells have Kumagai and Oba's correction, with r²SCAN's static permittivity (a mean of 13.7), and the two cells are aligned by the potential at the atoms farthest from the cores. A charge counts only where our own test finds its carriers bound to the defect, and not spread through the cell or along a core. A carrier that only a hybrid's own relaxation would trap is missed.", "search": "At the core the learned potential PET-MAD made 96 relaxations, from unlike hollows and other places and from random leaps. At each charge of the main search another learned potential relaxed 76 starts. DFT relaxed 23 structures: the lowest of those, and at other charges its own lowest and some with a bond opened. The perfect crystal was searched likewise, with 11 in DFT.", "known_errors": "This kind of calculation missed its small check against measurements. In Si, r²SCAN binds neutral O 44% and neutral B 90% more strongly than measured, and neutral Au 53% more weakly, though measurements average over sites. A weaker check of sites, mostly against images of nitride alloys, passed with 9 of 10: in eight cases in GaN, AlN and diamond (four from one experiment) r²SCAN puts the solute on the observed side of the core, as its size alone would, and in GaN it picks the dislocation that gathers more Al, but not the one that gathers more Mg. Binding energies in other hosts, and the charge levels, are unchecked. In 15 repeats, a cell with 1.8 times the atoms changed r²SCAN's binding by 0.025 eV (3%) on average, and by up to 0.08 eV (20%) for a charged dopant in GaAs. In 5, a longer line changed it by 0.016 eV (1%) on average. In 29 random cases, two searches from different seeds, one twice as wide and neither with exchanges of atoms, gave main values within 0.05 eV in 25. For a vacancy and an interstitial in SiC they differed by 0.6 and 0.7 eV (19 and 66%). In 6 cases the energy at some charge differed by over 0.1 eV, so the other charges and the levels are less sure. On 67 bindings in 14 semiconductors, r²SCAN in VASP differed by 0.024 eV (2%) on average, and at most by 0.18 eV (43%), for Cu in InP. That leaves out five in which VASP ended in another spin state, and those in which it gave no value. In 58 tests of r²SCAN, PBEsol and RPBE on small cells, these settings gave forces within 0.5% of those at 600 eV with the default cores.", "doubts": ["A charged defect's binding here includes the electrostatic potential of a charged line, which depends on the distance to the other core, and in a real crystal on its screening."], "charge": {"at_the_core": -1, "in_the_perfect_crystal": 1}, "binding_energy_eV": {"r²SCAN": 1.41, "HSE06": 1.34, "dielectric-dependent r²SCAN hybrid": 1.44}, "agreement": "All find attraction. They span 0.10 eV, or 7% of their mean size.", "second_code": {"about": "r²SCAN single points on the same structures and k-points, in VASP at 520 eV with its own PAW files and from the same starting moments, with the charge +1 on both sides.", "binding_eV": {"VASP": 0.22, "our DFT code": 0.23}}, "by_charge": {"+3": {"r²SCAN at the core": "leaves holes in a band", "r²SCAN in the perfect crystal": "leaves holes in a band"}, "+1": {"r²SCAN at the core": "1 As at 1.54 Å, 0.0 μB, and metastable, as freeing carriers to a band gains 0.22 eV", "r²SCAN in the perfect crystal": "1 As + 1 Ga at 1.54–1.85 Å, 0.0 μB"}, "0": {"r²SCAN at the core": "1 Ga + 1 As at 1.70–1.76 Å, 1.0 μB, and metastable, as freeing carriers to a band gains 0.92 eV", "r²SCAN in the perfect crystal": "1 Ga + 1 As at 1.66–1.72 Å, 1.0 μB, and metastable, as freeing carriers to a band gains 0.15 eV"}, "−1": {"r²SCAN at the core": "1 As at 1.52 Å, 0.0 μB", "r²SCAN in the perfect crystal": "1 Ga at 1.65 Å, 0.0 μB", "binding_eV": {"r²SCAN": 1.85, "HSE06": 1.81}}, "−2": {"r²SCAN at the core": "1 As at 1.53 Å, 1.0 μB, but not stable while the clean core is neutral, so the core itself may hold these carriers", "r²SCAN in the perfect crystal": "not calculated"}, "−3": {"r²SCAN at the core": "1 As at 1.53 Å, 0.0 μB, but not stable while the clean core is neutral, so the core itself may hold these carriers", "r²SCAN in the perfect crystal": "leaves electrons in a band"}}, "charge_levels": {"about": "Transitions between the charges that count, in eV above the perfect crystal's valence edge, so with no shallow, hydrogen-like ones. HSE06 has only the charges that r²SCAN makes stable, or nearly so, in or near its gap, at the core or in the crystal. The core's are given only within the window in which the clean core stays neutral, as judged by the clean array's bands and by opening a bond to trap two carriers.", "r²SCAN": {"crystal's_gap": 0.96, "in_the_perfect_crystal": {"+1/−1": 0.7}, "window": [0.1, 0.65], "at_the_core": "none found", "binding_eV_with_the_Fermi_level_at_the_window's_ends": [0.65, 1.75]}, "HSE06": {"crystal's_gap": 1.36, "in_the_perfect_crystal": {"+1/−1": 0.91}, "window": [0.12, 0.93], "at_the_core": "none found", "binding_eV_with_the_Fermi_level_at_the_window's_ends": [0.24, 1.81]}}, "structures_in_r²SCAN": {"about": "Of the main states. Atoms are given in Å from the guest, with z along the line, and at the core y normal to {111}. The crystal's nearest neighbours are 2.45 Å apart. An interstitial's clean site is the six nearest atoms of the clean cell. A Löwdin charge depends on its basis, and suits only a comparison of the two places.", "clean_core": {"period_ang": 8.02, "in_8.02_ang_of_line": {"rings_of_3_4_5_or_7_atoms": {"5": 3}, "atoms_without_their_four_usual_neighbours": {"As bonded to 1 As and 3 Ga": 2}}, "shortest_and_longest_bonds_ang": {"Ga–As": [2.4, 2.56], "As–As": [2.53, 2.53]}, "least_and_greatest_bond_angle_deg": [91, 124]}, "at_the_core": {"ang_from_the_core's_middle": 1.1, "side": "the extra half-plane's (compressed)", "clean_site's_Voronoi_volume_percent_over_the_crystal's": 3.0, "electron's_potential_energy_at_the_clean_site_over_the_far_atoms'_eV": -0.31, "nearest_atoms": "1 As at 1.52 Å", "host_atoms_that_moved_over_0.3_bonds": 1, "Lowdin_charge_e": 0.03, "moment_added_to_the_cell_muB": 0.0, "charge_correction_eV": 0.06, "atoms": ["H 0.00 0.00 0.00", "As 0.29 -0.03 1.49", "Ga -1.71 0.95 -1.89", "As -2.96 0.16 0.10", "Ga 2.49 0.98 1.34", "Ga -1.83 1.01 2.15", "Ga 0.30 -2.46 1.72", "As 0.19 0.00 -3.06", "Ga 0.28 -2.30 -2.34", "As 1.42 -3.17 -0.35", "As 3.59 0.14 -0.67", "Ga 2.36 0.92 -2.69", "Ga -3.10 -2.31 -0.05", "As -1.45 3.39 -1.47", "As 2.17 3.39 0.92", "As -2.01 -3.19 1.92", "As -1.99 -3.17 -2.09", "Ga 3.70 -2.31 -0.50"]}, "in_the_perfect_crystal": {"nearest_atoms": "1 As + 1 Ga at 1.54–1.85 Å", "host_atoms_that_moved_over_0.3_bonds": 0, "Lowdin_charge_e": -0.03, "moment_added_to_the_cell_muB": 0.0, "charge_correction_eV": 0.06, "atoms": ["H 0.00 0.00 0.00", "As 0.72 -0.50 -1.26", "Ga -0.89 0.63 1.49", "Ga 0.55 -2.95 -0.98", "Ga 2.97 0.47 -0.98", "Ga -0.67 0.47 -3.06", "As 0.55 -0.39 3.13", "As -3.03 -0.38 1.08", "As -0.64 2.99 1.08", "As 1.69 -3.65 1.06", "As 4.01 -0.38 1.06", "As -1.79 -3.65 -0.95", "As 2.85 2.91 -0.95", "As -2.95 -0.38 -2.95", "As -0.63 2.91 -2.95", "Ga 0.51 -2.85 3.06", "Ga 2.87 0.47 3.06", "Ga -2.94 -2.85 1.07", "Ga 1.71 3.73 1.07", "Ga -4.12 0.47 -0.96", "Ga -1.82 3.73 -0.96"]}}, "run_times": ["r²SCAN relaxation of the host alone in the dipole's cell, with a search for lower electronic states, in our DFT code (576 atoms): 48 s on one H200.", "a search of a defect's sites and shapes, with the learned potential PET-MAD, 2 runs (576 atoms): 252 to 443 s each on 16 vCPUs (AMD EPYC, Intel Xeon).", "r²SCAN relaxation of the defect in the dipole's cell, with a search for lower electronic states, in our DFT code, 6 runs (577 atoms): 45 to 88 s each on one H200.", "r²SCAN relaxation of the defect in the dipole's cell, with a search for lower electronic states, in our DFT code, 17 runs (577 atoms): 46 to 143 s each on one H100.", "relaxations with a learned potential, and not DFT, 11 runs (577 atoms): 15 to 31 s each on one shared H100.", "r²SCAN relaxation of the host after the guest has left, in the dipole's cell, with a search for lower electronic states, in our DFT code, 5 runs (576 atoms): 49 to 66 s each on one H100.", "r²SCAN relaxation of the host after the guest has left, in the dipole's cell, with a search for lower electronic states, in our DFT code (576 atoms): 55 s on one H200.", "HSE06 single point of the defect in the dipole's cell, with a search for lower electronic states, in our DFT code (577 atoms): 83 s on one H200.", "HSE06 single point of the host alone in the dipole's cell, with a search for lower electronic states, in our DFT code (576 atoms): 93 s on one H100.", "HSE06 single point of the defect in the dipole's cell, with a search for lower electronic states, in our DFT code, 2 runs (577 atoms): 97 s each on one H100.", "r²SCAN relaxation of carriers that the clean core traps, in the dipole's cell, with a search for lower electronic states, in our DFT code (576 atoms): 52 s on one H200.", "r²SCAN relaxation of carriers that the clean core traps, in the dipole's cell, with a search for lower electronic states, in our DFT code (576 atoms): 54 s on one H100.", "HSE06 single point of carriers that the clean core traps, in the dipole's cell, with a search for lower electronic states, in our DFT code (576 atoms): 89 s on one H200.", "dielectric-dependent r²SCAN hybrid single point of the defect in the dipole's cell, with a search for lower electronic states, in our DFT code (577 atoms): 132 s on one H100.", "dielectric-dependent r²SCAN hybrid single point of the host alone in the dipole's cell, with a search for lower electronic states, in our DFT code (576 atoms): 113 s on one H200.", "r²SCAN relaxation of the host alone in the perfect supercell, with a search for lower electronic states, in our DFT code (576 atoms): 41 s on one H100.", "r²SCAN relaxation of the defect in the perfect supercell, with a search for lower electronic states, in our DFT code, 9 runs (577 atoms): 47 to 118 s each on one H100.", "r²SCAN relaxation of the defect in the perfect supercell, with a search for lower electronic states, in our DFT code, 2 runs (577 atoms): 44 to 94 s each on one H200.", "HSE06 single point of the defect in the perfect supercell, with a search for lower electronic states, in our DFT code (577 atoms): 91 s on one H200.", "HSE06 single point of the host alone in the perfect supercell, with a search for lower electronic states, in our DFT code (576 atoms): 87 s on one H200.", "HSE06 single point of the defect in the perfect supercell, with a search for lower electronic states, in our DFT code (577 atoms): 98 s on one H100.", "dielectric-dependent r²SCAN hybrid single point of the defect in the perfect supercell, with a search for lower electronic states, in our DFT code (577 atoms): 121 s on one H100.", "dielectric-dependent r²SCAN hybrid single point of the host alone in the perfect supercell, with a search for lower electronic states, in our DFT code (576 atoms): 114 s on one H200."]}